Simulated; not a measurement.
{"fragment": "MoH2(EtCp)2", "formula": "MoC14H20", "covered_by": "(EtCp)*, 3 in the cell, or 1.7 a nm²", "abbreviations": {"EtCp": "ethylcyclopentadienyl, C7H9"}, "face": "Mo(110)", "about": "Part of a network of reactions for the thermal atomic layer deposition of Mo on itself. The slab was cut from the crystal at rev-vdW-DF2's lattice (a = 3.149 Å), and is 6.7 Å thick, with its lowest 50% of atoms held. In rev-vdW-DF2's tests of this slab with Cl, CO and an adatom, a finer k-mesh than the energies' moved an energy of adsorption by up to 0.03 eV (1.5%), a wider cell (where the site was the same) by 0.02 eV (0.8%), and more held layers by 0.02 eV (0.9%), where the percentages are of those energies' mean size. ", "method": "Plane-wave PAW DFT in our DFT code. rev-vdW-DF2 made the structures and vibrations, from starts that learned potentials proposed, and r²SCAN+rVV10, optB88-vdW and RPBE are single points on those structures. optB88-vdW is close kin to rev-vdW-DF2, so their agreement shows little. RPBE has no dispersion, so it binds large fragments too weakly, to the slab and to each other. A star marks what is adsorbed. Energies are electronic, with no zero-point energy unless they say so. PET-MAD ran with D3 dispersion. The slab is Mo100, with its lowest 50 atoms held, in a cell of 1.75 nm² by 27.5 Å, with a dipole correction. Its k-mesh is 2×2 shifted for structures and 3×3 for energies, which are extrapolated from a Gaussian smearing of 0.2 eV. Each energy had a search for lower electronic states. rev-vdW-DF2's also tested for a magnet, and the other methods have spin only where it found one. In a bond or a structure the slab's atoms are marked (s) and the layer's (l), and z is from the slab's highest atom under the layer alone. Atoms count as bonded within 1.22 times the sum of their covalent radii plus 0.1 Å, and hollows of different stacking aren't told apart. Wavenumbers are with the slab held still, so by the reduced mass the stretch of a bond to one of its atoms is too low, by up to about half where that atom is much the lighter. The layer is held still too, so the stretch of a heavy atom's bond to one of its light atoms can be several times too low. The layer's copies are spectators, and whatever the equation names is added to them. Every structure has that same count, which stay whole on the slab but are arranged anew, and its energy is taken against the layer alone, as its own search arranged it, which needn't be the lowest way. What is added can squeeze the spectators into the rest of a small cell, which can cost more than on a wide face at this coverage. Only a metal atom that is added, bare or in a complex, may bond to spectators, and not if one of its ligands is their like. Any other bond to one counts as another species, and so as another step. Whether such a layer would form, or last at a process's temperature, isn't tested here.", "the_layer_alone_in_rev-vdW-DF2": {"copies_by_their_bonds": {"C to 1 Mo; C to 2 Mo (×4)": 3}}, "known_errors": ["Against 9 binding energies of H, O and small molecules on Ru, Rh and Ir, derived from measurements, the mean absolute error was 0.33 eV (29% of the mean size) in rev-vdW-DF2, 0.49 (43%) in r²SCAN+rVV10, 0.33 (29%) in optB88-vdW and 0.29 (25%) in RPBE. In rev-vdW-DF2, all of them were too strong. RPBE's error is mostly that of NH₃ and two alkanes, which it binds too weakly or not at all. In rev-vdW-DF2, 7 differences between them of over 0.2 eV (0.61 on average) were 25% off, and 100% had the right sign. So rev-vdW-DF2 missed our pass mark (0.2 eV and 25%, with differences under 50% off and 85% right in sign). Trends between faces are barely tested. No measured case had a halogen, a precursor or a large ligand, or was on Mo or a compound.", "In all 26 whole reactions that were checked against tabulated enthalpies (of metal halides, carbonyls and RuO₄), all four methods put the way from the gaseous precursor to the film too far uphill, by a mean 1.6 to 1.9 eV a molecule (47% to 57% of the mean size). Their spread doesn't show this error, and how it's shared among the steps is unknown.", "That check is of clean faces. Among spectators only two values were checked, water's binding among O on Ru and CO's barrier to burning among O on Rh (with 0.44 of a layer, against the measured 0.5), and the mean absolute error was 0.18 eV (20% of the mean size) in rev-vdW-DF2, 0.33 (37%) in r²SCAN+rVV10, 0.18 (21%) in optB88-vdW and 0.27 (30%) in RPBE. These are too few for a pass.", "A lower arrangement may exist. A fragment that is no step's reactant has seldom had such a start.", "Of 161 random states and tops on covered faces, a search twice as long from another seed found one lower by over 0.1 eV for 29 (18%), by 1.12 eV at most, and only a higher one for 25. It found one for 1 of the 2 that had none.", "In 14 random cases with no spin in the narrower cells, VASP's r²SCAN+rVV10 gave the saddles' heights over their two ends within 0.008 eV of this program's on average (1.0% of their mean size), and 0.04 eV at worst."], "search": "The learned potential PET-MAD relaxed 56 starts, and then 32 changes to the lowest. The starts brought the free molecule down onto the layer or into a hole in it, or took its poses from the clean face, so a lower form may lie behind a barrier. Some were set aside, as it broke up (1 start). Another learned potential relaxed the lowest again. DFT relaxed 4 of the proposed structures.", "reaction": "MoH2(EtCp)2(g) → MoH2(EtCp)2*", "its_energy_eV": {"covered": {"rev-vdW-DF2": -3.94, "r²SCAN+rVV10": -4.41, "optB88-vdW": -3.89, "RPBE": -0.44, "range": "3.97 eV, 125% of their mean size (0.52 eV without RPBE)", "signs": "agree"}, "clean": {"rev-vdW-DF2": -4.77, "r²SCAN+rVV10": -5.22, "optB88-vdW": -4.59, "RPBE": -2.17}}, "rise_from_the_clean_face_eV": {"rev-vdW-DF2": 0.83, "r²SCAN+rVV10": 0.82, "optB88-vdW": 0.7, "RPBE": 1.73, "range": "1.03 eV, 101% of their mean size (0.13 eV without RPBE)", "signs": "agree"}, "entrance": "PET-MAD pressed the molecule through the layer onto the slab and lifted it off in several ways, and DFT relaxed only the highest point of the lowest one or two, with the height of its centre held and springs that keep its bonds from stretching far, which can raise it. A point whose layer then moved by over 0.8 Å is passed over, so the easiest way in may be lower. It lay 6.6 Å from the slab, and at -0.08 eV against the free molecule in rev-vdW-DF2. So no clear barrier over the gas was seen, but the potential may hide one further in.", "in_rev-vdW-DF2": {"bonded": "Mo to 4 Mo; C to 1 Mo (×2); C to 3 Mo; C to 2 Mo (×2); H to 1 Mo (×2)", "bonded_on_the_clean_face": "Mo to 4 Mo; C to 1 Mo (×3); C to 3 Mo; C to 2 Mo (×2); H to 1 Mo (×2)", "bonds_to_the_slab_Å": {"Mo1–Mo(s)": [2.66, 2.75, 2.88, 3.22], "C9–Mo(s)": [2.14], "C10–Mo(s)": [2.36, 2.47, 2.56], "C12–Mo(s)": [2.25, 2.42], "C14–Mo(s)": [2.16], "C16–Mo(s)": [2.35, 2.64], "H34–Mo(s)": [1.93], "H35–Mo(s)": [1.89]}, "own_bonds_Å": {"C2–C6": 1.54, "C6–C9": 1.51, "C9–C10": 1.5, "C10–C12": 1.53, "Mo1–C14": 2.36, "C12–C14": 1.51, "C9–C16": 1.48, "C14–C16": 1.51, "C18–C22": 1.53, "Mo1–C25": 2.34, "C22–C25": 1.5, "Mo1–C26": 2.35, "C25–C26": 1.43, "Mo1–C28": 2.37, "C26–C28": 1.42, "Mo1–C30": 2.34, "C28–C30": 1.42, "Mo1–C32": 2.32, "C25–C32": 1.44, "C30–C32": 1.43, "Mo1–H34": 1.86, "Mo1–H35": 1.82}, "bader_charge_e": -1.72, "bader_charges_e": {"Mo1": 0.84, "C2": 0.02, "C6": 0.07, "C9": -0.19, "C10": -0.38, "C12": -0.31, "C14": -0.35, "C16": -0.29, "C18": 0.02, "C22": 0.07, "C25": -0.12, "C26": -0.13, "C28": -0.14, "C30": -0.12, "C32": -0.15}, "work_function_eV": {"the_layer_alone": 3.53, "with_it": 3.28}, "wavenumbers_cm-1": "49 67 81 83 94 104 114 116 125 147 170 186 222 226 233 236 245 305 324 328 339 356 387 404 426 461 547 561 573 580 616 621 648 683 750 758 764 768 772 776 801 812 822 829 854 866 890 898 927 934 968 970 998 1015 1023 1034 1048 1051 1058 1060 1065 1122 1142 1145 1189 1189 1221 1242 1246 1255 1265 1274 1287 1296 1344 1347 1359 1363 1377 1385 1423 1427 1438 1440 1445 1453 1458 2821 2890 2906 2935 2936 2940 2941 2942 2980 2994 2996 2997 3005 3045 3094 3124 3145 3172", "to_the_nearest_spectators_Å": ["H11–H(l) 1.80", "H8–H(l) 1.86", "H31–H(l) 2.44"], "structure_Å": "Mo1 0.00 0.00 2.08; C2 4.59 -1.82 4.57; H3 3.85 -1.04 4.80; H4 4.05 -2.77 4.47; H5 5.28 -1.91 5.43; C6 5.37 -1.47 3.29; H7 6.15 -2.23 3.11; H8 5.89 -0.52 3.45; C9 4.48 -1.40 2.07; C10 3.86 -2.71 1.68; H11 4.35 -3.57 2.17; C12 2.34 -2.55 1.82; H13 1.76 -3.25 2.43; C14 2.09 -1.10 2.14; H15 1.66 -0.95 3.15; C16 3.40 -0.41 1.90; H17 3.51 0.60 2.35; C18 2.08 2.39 4.55; H19 3.02 2.53 5.10; H20 2.32 2.33 3.48; H21 1.47 3.28 4.71; C22 1.36 1.12 5.03; H23 2.05 0.26 4.99; H24 1.10 1.24 6.10; C25 0.11 0.79 4.28; C26 -0.71 1.70 3.53; H27 -0.47 2.74 3.33; C28 -1.88 1.03 3.09; H29 -2.69 1.46 2.50; C30 -1.80 -0.32 3.54; H31 -2.53 -1.10 3.35; C32 -0.58 -0.47 4.27; H33 -0.25 -1.38 4.77; H34 -0.43 -1.75 1.64; H35 1.27 1.26 1.75; Mo(s) -1.09 -1.14 -0.07; Mo(s) -1.88 1.45 -0.09; Mo(s) 1.69 -1.09 0.01; Mo(s) 0.79 1.54 -0.05; Mo(s) 4.54 -1.08 -0.05; Mo(s) 2.66 -3.60 -0.15; Mo(s) 5.35 -3.70 -0.15; H(l) 4.27 -4.91 3.36; H(l) 5.55 1.10 2.62; H(l) -3.90 -2.93 2.49"}, "doubts": ["Some of these results are doubtful; see the notes after them."], "notes_on_the_results": {"doubts": ["MoH2(EtCp)2* has a ring that lies on the surface, and holds its Mo by only one carbon, so it's well on the way to splitting.", "MoH2(EtCp)2* on the clean face has a ring that lies on the slab, and holds its Mo by only one carbon, so it's well on the way to splitting.", "On PET-MAD 36 of 112 starts of MoH2(EtCp)2* on the clean face broke up, so it may split as it lands. Its state is only the lowest that stayed whole."]}, "run_times": ["a search for a fragment's layers with the learned potential PET-MAD (244 atoms): 8,285 s on 16 vCPUs (AMD EPYC).", "anneals by molecular dynamics, and relaxations with a learned potential, and not DFT (148 atoms): 124 s on one shared H100.", "relaxations with a learned potential, and not DFT, 2 runs (148 to 183 atoms): 2 s each on one shared H100.", "rev-vdW-DF2 relaxation of a slab in our DFT code, 8 runs (148 to 183 atoms): 257 to 1,150 s each on 16 vCPUs (AMD EPYC).", "a run of our DFT code that needed more memory, 4 runs (148 to 183 atoms): 259 to 441 s each on 16 vCPUs (AMD EPYC, Intel Xeon).", "rev-vdW-DF2 single point on a slab in our DFT code, with a search for lower electronic states, 4 runs (148 to 183 atoms): 288 to 810 s each on 32 vCPUs (AMD EPYC, Intel Xeon).", "a search for a fragment's poses with the learned potential PET-MAD (135 atoms): 2,221 s on 16 vCPUs (Intel Xeon).", "a search for a fragment's poses among spectators with the learned potential PET-MAD (183 atoms): 2,148 s on 16 vCPUs (Intel Xeon).", "r²SCAN+rVV10 single point on a slab in our DFT code, with a search for lower electronic states, 4 runs (148 to 183 atoms): 324 to 1,444 s each on 16 vCPUs (AMD EPYC, Intel Xeon).", "optB88-vdW single point on a slab in our DFT code, with a search for lower electronic states, 4 runs (148 to 183 atoms): 126 to 663 s each on 16 vCPUs (AMD EPYC, Intel Xeon).", "RPBE single point on a slab in our DFT code, with a search for lower electronic states, 4 runs (148 to 183 atoms): 138 to 299 s each on 16 vCPUs (AMD EPYC, Intel Xeon).", "rev-vdW-DF2 single point on a slab in our DFT code, with a search for lower electronic states, 2 runs (148 atoms): 85 to 113 s each on 16 vCPUs (AMD EPYC).", "rev-vdW-DF2 force constants of an adsorbate by finite differences in our DFT code, 6 runs (183 atoms): 1,146 to 6,045 s each on 16 vCPUs (AMD EPYC, Intel Xeon).", "rev-vdW-DF2 relaxation with a molecule's height held in our DFT code, with the learned potential PET-MAD choosing the steps, 2 runs (183 atoms): 480 to 648 s each on 16 vCPUs (AMD EPYC)."]}